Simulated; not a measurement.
{"series": "Ag adatoms on faces of Mo", "what_changes": "the face", "about": "These values are gathered from the members' own records, and the series may have further members that aren't given here. A pair of members is compared in the methods that have both. The methods disagree on it if two put it in opposite orders, each by more than any stated margin, and it's otherwise too close to tell if one is within that margin. Signs are counted likewise. A percentage is null where the mean size is within the margin. Agreement between methods doesn't show that they're right.", "quantities": [{"quantity": "barrier for hopping, in the easiest direction, in eV", "methods_and_checks": ["Plane-wave PAW in the DFT code. Sites and paths were searched on a learned potential that was corrected to each member's first method, and were converged in every semilocal one, while any hybrid's values are single points. A barrier for hopping is the highest saddle on the lowest route that was found from the adatom's lowest site to a copy of it, less that site's energy. On flat faces, mostly of metals, r²SCAN+rVV10's barriers have a median error of 26% against 87 measurements, which misses our mark of 20%."], "members": [{"member": "Mo(100)", "note": "Its own record lists a doubt.", "PBEsol": 0.469, "r²SCAN+rVV10": 0.45, "RPBE": 0.36}, {"member": "Mo(110)", "r²SCAN+rVV10": 0.185, "PBEsol": 0.19, "RPBE": 0.136}, {"member": "Mo(211)", "note": "Its own record lists a doubt.", "r²SCAN+rVV10": 0.218, "PBEsol": 0.211, "RPBE": 0.169}], "agreement": {"margin": 0.02, "all methods": {"on_each_member's_sign": {"agree": 3, "disagree": 0}, "on_each_pair's_order": {"agree": 3, "disagree": 0}}, "r²SCAN+rVV10 against PBEsol": {"on_each_member's_sign": {"agree": 3, "disagree": 0}, "on_each_pair's_order": {"agree": 3, "disagree": 0}, "mean_difference": -0.00567, "mean_absolute_difference_as_percent_of_the_mean_size": 3.6, "mean_absolute_difference_in_changes_between_members_as_percent_of_their_mean_size": 9.3}, "RPBE against PBEsol": {"on_each_member's_sign": {"agree": 3, "disagree": 0}, "on_each_pair's_order": {"agree": 3, "disagree": 0}, "mean_difference": -0.0683, "mean_absolute_difference_as_percent_of_the_mean_size": 23.6, "mean_absolute_difference_in_changes_between_members_as_percent_of_their_mean_size": 24.0}}}, {"quantity": "barrier for hopping, in any other direction, in eV", "methods_and_checks": ["Plane-wave PAW in the DFT code. Sites and paths were searched on a learned potential that was corrected to each member's first method, and were converged in every semilocal one, while any hybrid's values are single points. A barrier for hopping is the highest saddle on the lowest route that was found from the adatom's lowest site to a copy of it, less that site's energy. On flat faces, mostly of metals, r²SCAN+rVV10's barriers have a median error of 26% against 87 measurements, which misses our mark of 20%."], "members": [{"member": "Mo(100)", "note": "Its own record lists a doubt.", "PBEsol": 0.526, "r²SCAN+rVV10": 0.485, "RPBE": 0.361}, {"member": "Mo(211)", "note": "Its own record lists a doubt.", "r²SCAN+rVV10": 0.878, "PBEsol": 0.895, "RPBE": 0.609}], "agreement": {"margin": 0.02, "all methods": {"on_each_member's_sign": {"agree": 2, "disagree": 0}, "on_each_pair's_order": {"agree": 1, "disagree": 0}}, "r²SCAN+rVV10 against PBEsol": {"on_each_member's_sign": {"agree": 2, "disagree": 0}, "on_each_pair's_order": {"agree": 1, "disagree": 0}, "mean_difference": -0.029, "mean_absolute_difference_as_percent_of_the_mean_size": 4.1, "mean_absolute_difference_in_changes_between_members_as_percent_of_their_mean_size": 6.5}, "RPBE against PBEsol": {"on_each_member's_sign": {"agree": 2, "disagree": 0}, "on_each_pair's_order": {"agree": 1, "disagree": 0}, "mean_difference": -0.226, "mean_absolute_difference_as_percent_of_the_mean_size": 31.7, "mean_absolute_difference_in_changes_between_members_as_percent_of_their_mean_size": 32.8}}}, {"quantity": "adsorption energy, in eV", "methods_and_checks": ["Plane-wave PAW in the DFT code. Sites and paths were searched on a learned potential that was corrected to each member's first method, and were converged in every semilocal one, while any hybrid's values are single points. An adsorption energy is from the clean slab and the free atom, and is negative where the atom binds. Against 26 measured adsorption energies of metal atoms, nearly all on metals, r²SCAN+rVV10's median error is 26% (0.53 eV; always guessing the measured median gives 15%), and it binds too strongly in 21. That misses our mark of 10%."], "members": [{"member": "Mo(100)", "note": "Its own record lists a doubt.", "PBEsol": -3.277, "r²SCAN+rVV10": -3.299, "RPBE": -2.432}, {"member": "Mo(110)", "r²SCAN+rVV10": -3.065, "PBEsol": -3.031, "RPBE": -2.242}, {"member": "Mo(211)", "note": "Its own record lists a doubt.", "r²SCAN+rVV10": -3.387, "PBEsol": -3.384, "RPBE": -2.456}], "agreement": {"margin": 0.02, "all methods": {"on_each_member's_sign": {"agree": 3, "disagree": 0}, "on_each_pair's_order": {"agree": 3, "disagree": 0}}, "r²SCAN+rVV10 against PBEsol": {"on_each_member's_sign": {"agree": 3, "disagree": 0}, "on_each_pair's_order": {"agree": 3, "disagree": 0}, "mean_difference": -0.0197, "mean_absolute_difference_as_percent_of_the_mean_size": 0.6, "mean_absolute_difference_in_changes_between_members_as_percent_of_their_mean_size": 8.8}, "RPBE against PBEsol": {"on_each_member's_sign": {"agree": 3, "disagree": 0}, "on_each_pair's_order": {"agree": 3, "disagree": 0}, "mean_difference": 0.854, "mean_absolute_difference_as_percent_of_the_mean_size": 26.4, "mean_absolute_difference_in_changes_between_members_as_percent_of_their_mean_size": 39.4}}}]}